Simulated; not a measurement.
{"formula": "La2Y4Ge3O2", "space_group": "I4/mmm", "property": "Bader charges", "method": {"name": "r²SCAN, with Bader's analysis of the density", "program": "our DFT code", "known_error": "In our tests on over 100 crystals, our DFT code's and VASP's mean charges of an element differed by 0.01 e in the median, and by about 0.3 e at most, in perchlorates, where our DFT code's match a calculation with all the electrons."}, "notes": ["Sites are numbered by element in the order of the structure's list, and are given only where an element's atoms differ by 0.05 e or more.", "A Bader charge is not an oxidation state: in a salt it's usually smaller, and in an alloy it also counts how the atoms share the space.", "Our own script averages the atoms' charges, and gives any maximum of the density on a bond between two like atoms of a non-metal or metalloid to those atoms.", "Electrons between the atoms, as in an electride, count as an atom's unless the density has a maximum there.", "The remaining notes are on the crystal's structure and ground state.", "r²SCAN can give a metal moments that are too large, or that the real one lacks, and can choose the wrong order."], "structure": {"cell": {"a": 4.583, "c": 24.435}, "sites": [["La", "4e", 0, 0, 0.3016], ["Y", "8g", 0, 0.5, 0.0792], ["Ge", "2a", 0, 0, 0], ["Ge", "4e", 0, 0, 0.1675], ["O", "4e", 0, 0, 0.4103]], "relaxed_in": "r²SCAN", "starting_structure": "a calculated one from the Alexandria database"}, "values": {"mean_charges_e": {"La": 1.44, "Y": 1.68, "Ge": -2.19, "O": -1.5}, "charges_of_unlike_sites_e": {"Ge1": -2.28, "Ge2": -2.15}, "mean_basin_volumes_Å3": {"La": 26.3, "Y": 15.7, "Ge": 37.5, "O": 14.3}}, "ground_state": {"method": "r²SCAN", "program": "our DFT code", "energy_above_hull_meV_per_atom": 34, "magnetic_order": "ferromagnetic", "kind_of_order_is_decided_in_this_method": false}, "run_times": {"this_property": ["Our DFT code, r²SCAN single point with Bader charges (11 atoms, 400 k-points, spin-polarised): 27 s on 16 vCPUs (AMD EPYC)."]}}